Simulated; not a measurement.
{"formula": "Ba2AgAu4Sn3", "space_group": "P-4m2", "property": "relaxed structure and formation energy", "method": {"name": "r²SCAN", "program": "dft", "known_error": "On alloys and other crystals with few anions or none in our tests, it missed measured formation enthalpies by 0.05 eV per atom and volumes by 1.5% on average. Its competing phases and elements may have used any of our builds. Put on one zero, their energies agreed within 0.13 meV per atom in nine of ten, but about one magnetic run in fifty ended in another state."}, "notes": ["A learned potential took the relaxation's first steps, and DFT finished it. No distortion of lower symmetry was looked for, except any that an order of spins or orbitals brings, so the crystal may be unstable against one.", "The values with spin–orbit coupling rest on a further run, with no atom moved. All the others leave it out.", "The hull is built from a list of measured and predicted phases of these elements, in the same method. Most of those were relaxed by a learned potential and then loosely by DFT, which in a few left the potential's cell as it was.", "In our tests the cohesive energies of 22 transition metals missed by 0.4 eV per atom on average, and a compound carries its elements' errors in proportion.", "The states at the Fermi level are averaged over about 0.1 eV.", "A label such as Au1 counts that element's sites, in the structure's order.", "The formation energy is relative to bcc Ba, fcc Ag, fcc Au and grey Sn.", "Our list of phases has no other structure of this formula, so none was compared.", "r²SCAN puts grey tin, the reference for Sn, about 0.1 eV per atom too far below white tin, the metal (against the real difference in Mehl et al., arXiv:2010.07168). So a metal's formation energy can be about 0.1 eV too high for each Sn atom, as our fit to measured intermetallics also finds, with a wide scatter. That changes its energy above the hull only where elemental Sn is a competing phase."], "structure": {"cell": {"a": 4.853, "c": 10.961}, "sites": [["Ba", "2g", 0, 0.5, 0.25], ["Ag", "1a", 0, 0, 0], ["Au", "1c", 0.5, 0.5, 0.5], ["Au", "1d", 0, 0, 0.5], ["Au", "2g", 0, 0.5, 0.8743], ["Sn", "1b", 0.5, 0.5, 0], ["Sn", "2g", 0, 0.5, 0.6251]], "relaxed_in": "r²SCAN", "before_relaxation": {"source": "a calculated one from the Alexandria database", "space_group": "P-4m2", "cell": {"a": 4.918, "c": 10.967}, "sites": [["Ba", "2g", 0, 0.5, 0.2506], ["Ag", "1a", 0, 0, 0], ["Au", "1c", 0.5, 0.5, 0.5], ["Au", "1d", 0, 0, 0.5], ["Au", "2g", 0, 0.5, 0.8748], ["Sn", "1b", 0.5, 0.5, 0], ["Sn", "2g", 0, 0.5, 0.6247]]}}, "values": {"formation_energy_eV_per_atom": -0.6, "energy_above_hull_meV_per_atom": 4, "cohesive_energy_eV_per_atom": 3.64, "band_gap_eV": 0.0, "states_at_fermi_level_per_eV_per_atom": 0.39, "unenhanced_sommerfeld_coefficient_mJ_per_K2_per_mol_of_atoms": 0.93, "density_g_per_cm3": 9.82, "volume_Å3_per_atom": 25.82, "magnetic_order": "none", "formation_energy_with_spin_orbit_eV_per_atom": -0.605, "band_gap_with_spin_orbit_eV": 0.0, "states_at_fermi_level_with_spin_orbit_per_eV_per_atom": 0.39, "dimensions_of_bonding": 3, "is_polar": false, "nearest_neighbours_Å": {"Au–Sn": 2.73, "Ag–Au": 2.79, "Ba–Ag": 3.66}, "neighbours": {"Ba": "2 Ag at 3.66 Å, 6 Sn (2 at 3.66 and 4 at 3.69 Å) and 8 Au (4 at 3.66 and 4 at 3.69 Å) [1 more Sn at 4.11 Å]", "Ag": "4 Au at 2.79 Å, 4 Sn at 3.43 Å and 4 Ba at 3.66 Å", "Au1 and Au2": "4 Sn at 2.79 Å, 4 Au at 3.43 Å and 4 Ba at 3.66 Å", "Au3": "3 Sn (1 at 2.73 and 2 at 2.79 Å), 2 Ag at 2.79 Å and 4 Ba at 3.69 Å", "Sn1": "4 Au at 2.79 Å, 4 Ag at 3.43 Å and 4 Ba at 3.66 Å [distorted cuboctahedron]", "Sn2": "5 Au (1 at 2.73 and 4 at 2.79 Å) and 4 Ba at 3.69 Å [1 more Ba at 4.11 Å]"}, "lowest_mixture_of_other_formulas": [{"formula": "BaAu2Sn2", "space_group": "P4/nmm", "share_of_atoms": 0.75, "formation_energy_eV_per_atom": -0.641}, {"formula": "BaAu2", "space_group": "P6/mmm", "share_of_atoms": 0.15, "formation_energy_eV_per_atom": -0.816, "structure_is_from": "the Materials Project"}, {"formula": "Ag", "share_of_atoms": 0.1}], "energy_above_that_mixture_meV_per_atom": 4}, "notes_on_the_results": {"notes": ["No lower state came from starting with parallel or opposed spins."]}, "run_times": {"relaxation_and_ground_state": ["The learned potential PET-MAD, first guess at the structure, which DFT may not use (10 atoms): 17 s on 4 vCPUs (AMD EPYC).", "r²SCAN single point, 8 runs (10 atoms): from 13 s (128 k-points, light settings) to 35 s (128 k-points, spin-polarised, light settings) on 4 vCPUs (AMD EPYC), summing to 3.2 min.", "r²SCAN single point, 3 runs (20 atoms, 64 k-points, spin-polarised, light settings): 20 to 29 s each on 16 vCPUs (AMD EPYC), summing to 74 s.", "r²SCAN relaxation (10 atoms, 144 k-points, 5 steps): 14 s on 16 vCPUs (AMD EPYC).", "r²SCAN single point with band energies (10 atoms, 192 k-points, bands at 104 k-points): 18 s on 16 vCPUs (AMD EPYC).", "r²SCAN single point with density of states (10 atoms, 72 k-points, 576-point k-mesh for the density of states): 31 s on 4 vCPUs (AMD EPYC).", "r²SCAN+SOC single point with density of states (10 atoms, 72 k-points, 576-point k-mesh for the density of states): 43 s on 16 vCPUs (AMD EPYC).", "Together these used 56 vCPU-minutes."]}}